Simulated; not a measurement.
{"formula": "RbLiSm2S4", "space_group": "Cmcm", "property": "relaxed structure and formation energy", "method": {"name": "r²SCAN+rVV10", "program": "our DFT code"}, "notes": ["A learned potential took the relaxation's first steps, and DFT finished it. No distortion of lower symmetry was looked for, except any that an order of spins or orbitals brings, so the crystal may be unstable against one.", "The hull is built from a list of measured and predicted phases of these elements, in the same method. Most of those were relaxed by a learned potential and then loosely by DFT, which in a few left the potential's cell as it was.", "A label such as S1 counts that element's sites, in the structure's order.", "The formation energy is relative to bcc Rb, bcc Li, rhombohedral Sm and orthorhombic S₈.", "Our list of phases has no other structure of this formula, so none was compared.", "Sm is calculated as trivalent, with its 4f electrons held in the core, so their moment and levels are left out. Its PAW file is pslibrary's, regenerated with an added f projector that was set by agreement with VASP.", "Holding 4f in the core leaves false steps in formation energy from one lanthanide to the next. The energy above the hull mostly cancels these steps. A frozen 4f shell overstates the lanthanides' contraction. In our r²SCAN tests against measured cells, insulators' volumes were typically 2% too large with Pr or Nd and 1 to 2% too small with Dy to Tm, against 0.5% too large with Y, La or Lu. Sm's empty 4f level may really lie below the conduction band, and narrow the gap.", "The gap in r²SCAN+rVV10 is usually too narrow, unless a real 4f level lies inside it."], "values": {"formation_energy_eV_per_atom": -2.131, "energy_above_hull_meV_per_atom": 0, "band_gap_eV": 2.1, "gap_is_direct": false, "least_direct_gap_eV": 2.15, "density_g_per_cm3": 4.36, "volume_Å3_per_atom": 24.8, "magnetic_order_without_4f_moments": "none", "dimensions_of_bonding": 3, "is_polar": false, "nearest_neighbours_Å": {"Li–S": 2.37, "Sm–S": 2.78, "Rb–S": 3.28}, "neighbours": {"Rb": "8 S (2 at 3.28, 4 at 3.39 and 2 at 3.82 Å) and 3 Li (2 at 3.70 and 1 at 3.77 Å) [1 more S at 4.30 Å]", "Li": "4 S (2 at 2.37 and 2 at 2.38 Å) [LiS₄ tetrahedron, angles 106 to 119°]", "Sm": "6 S (4 at 2.78 and 2 at 2.88 Å) [SmS₆ octahedron, angles 83 to 97°]", "S1": "4 Sm at 2.88 Å and 2 Rb at 3.82 Å", "S2": "2 Li at 2.38 Å (119° apart), 2 Sm at 2.78 Å and 2 Rb at 3.28 Å", "S3": "1 Li at 2.37 Å, 3 Sm at 2.78 Å and 2 Rb at 3.39 Å"}, "shortest_distances_of_other_pairs_Å": {"Li–Sm": 3.4}, "lowest_mixture_of_other_formulas": [{"formula": "LiSmS2", "space_group": "R-3m", "share_of_atoms": 0.5, "formation_energy_eV_per_atom": -2.088, "structure_is_from": "the Materials Project"}, {"formula": "RbSmS2", "space_group": "R-3m", "share_of_atoms": 0.5, "formation_energy_eV_per_atom": -2.156, "structure_is_from": "the Materials Project"}], "energy_above_that_mixture_meV_per_atom": -9}, "structure": {"cell": {"a": 4.099, "b": 13.72, "c": 14.114}, "sites": [["Rb", "4c", 0, 0.1065, 0.25], ["Li", "4c", 0, 0.8313, 0.25], ["Sm", "8f", 0, 0.366, 0.0603], ["S", "4a", 0, 0, 0], ["S", "4c", 0, 0.4201, 0.25], ["S", "8f", 0, 0.2612, 0.6082]], "relaxed_in": "r²SCAN+rVV10", "before_relaxation": {"source": "a calculated one from the Alexandria database", "space_group": "Cmcm", "cell": {"a": 4.134, "b": 13.891, "c": 14.23}, "sites": [["Rb", "4c", 0, 0.1057, 0.25], ["Li", "4c", 0, 0.8313, 0.25], ["Sm", "8f", 0, 0.366, 0.0602], ["S", "4a", 0, 0, 0], ["S", "4c", 0, 0.4188, 0.25], ["S", "8f", 0, 0.2595, 0.6069]]}}, "notes_on_the_results": {"notes": ["Through its 4 S, Li shares edges with 4 Sm, and corners with 2 Li (Li–S–Li 119°) and 2 Sm. Through its 6 S, Sm shares edges with 2 Li and 5 Sm, and corners with 1 Li and 3 Sm (Sm–S–Sm 149 to 180°). That count leaves out Rb.", "The relaxed crystal is itself among the listed phases, one from Alexandria.", "No moments survive from a start with parallel spins.", "The band gap is indirect, from a point near k = (0, 1, 0.39) to the zone-boundary point k = (0, 1, 0). At their nearest, the two edges' k-points lie 0.17 Å⁻¹ apart. The least direct gap lies at a point near k = (0, 1, 0.33). Here k is in the reciprocal axes of the conventional cell."], "on_the_method": {"known_error": "On compounds with a large volume per atom in our tests, it missed measured formation enthalpies by 0.06 eV per atom and volumes by 1.7% on average. Its competing phases and elements may have used any of our builds. Put on one zero, their energies agreed within 0.13 meV per atom in nine of ten, but about one magnetic run in fifty ended in another state."}}, "run_times": {"relaxation_and_ground_state": ["The learned potential PET-OMat, first guess at the structure, which DFT may not use (16 atoms): 8 s on 4 vCPUs (AMD EPYC).", "Our DFT code, r²SCAN+rVV10 single point, 2 runs (16 atoms): 21 s (24 k-points, spin-polarised) and 24 s (96 k-points) on 4 vCPUs (Intel Xeon).", "Our DFT code, r²SCAN+rVV10 relaxation (16 atoms, 24 k-points, 5 steps): 30 s on 16 vCPUs (Intel Xeon).", "Our DFT code, r²SCAN+rVV10 single point with band energies, 2 runs (16 atoms, 24 k-points): 4 s (bands at 25 k-points) and 19 s (bands at 60 k-points) on 16 vCPUs.", "Our DFT code, r²SCAN+rVV10 single point with band energies (16 atoms, 24 k-points, bands at 9 k-points): 9 s on 4 vCPUs (Intel Xeon).", "Together these used 18 vCPU-minutes."]}}